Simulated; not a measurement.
{"subject": "Diffusion of S along the Σ11 (113)[1-10] symmetric tilt boundary of Mo (bcc)", "series": ["Solutes and the host's own atoms diffusing along the Σ11 (113)[1-10] symmetric tilt boundary of Mo (bcc), in which the moving element changes", "Diffusion of S along grain boundaries of Mo (bcc), in which the boundary changes", "Diffusion of S along the Σ11 (113)[1-10] symmetric tilt boundary of metals, in which the host changes"], "method": "Plane-wave PAW r²SCAN, at a cutoff of 450 eV, with no spin–orbit coupling, zero-point energy, tunnelling or entropy. The periodic cell has 168 sites and one defect, 10.0 Å from its images. Its size is fixed, as are the atoms at its second boundary, 13.6 Å away. The perfect crystal's cell has 128 sites, and meshes that are about as dense. A learned potential proposed the defect's forms and the hops between them, some of several atoms at once, within about 4.5 Å of the boundary. An optimiser of ours then relaxed on r²SCAN's forces the forms that might be lowest, and the forms and saddles of the lowest routes, aiming at 0.03 eV/Å, on 4 k-points and with a Gaussian smearing of 0.25 eV. Those runs had no spin. It passed by those of the host's hops that the potential, corrected by the case's DFT results, put about 0.3 eV or more under their route's top. For some lesser hop it found only a path that stays under the route's top, and no saddle. Hops in which atoms pass from site to site in a ring round the cell were left out. Each relaxed hop was traced from end to end, in steps that move no atom by more than about 1 Å, so a short one may have no points but its ends and its top. No frequencies were calculated. Each energy is a single point on 22 k-points, with a search for lower electronic states, extrapolated from a smearing of 0.15 eV. There the program solves a few k-points and interpolates to the rest, and the search's trials take a coarser mesh. The other methods are such single points on r²SCAN's deciding structures, on 22 k-points, scaled to their own volume of Mo: PBEsol (300 eV, lengths × 0.9932) and RPBE (300 eV, lengths × 1.008). Lengths, charges and moments are r²SCAN's. A route is a chain of hops that carries S on without end, at least partly along the named direction, and its migration barrier is its highest point over that defect's lowest form. A guest and its vacancy or extra atom travel together, within about half the cell's width, so routes on which they part are left out. Each activation energy counts from the lowest state in its own cell, so where the boundary binds the mover it can have a higher one than the crystal and still carry more. An activation energy adds the cost of forming that defect from the lowest state of S in the same cell, with the host's atoms taken from or given to the perfect crystal.", "known_errors": "In random cases without a gap, a second search, twice as hard and on another potential, changed the easiest direction's value by 0.03 eV on average (2% of the mean value), and by over 0.1 eV in 4 of 32, and the other direction's by 0.02 eV on average (1% of the mean value), and by over 0.1 eV in 3 of 32. In tests, mostly of metals' grain boundaries, a new search in a cell of about twice the area changed the easiest direction's value by 0.15 eV on average (8% of the mean value), and by over 0.1 eV in 7 of 12, and the other direction's by 0.13 eV on average (6% of the mean value), and by over 0.1 eV in 3 of 11. One ordered boundary or interface at 0 K isn't a real one, which is more disordered and has many routes.", "lab_check": "This sort missed its lab check, of activation energies in metals. Differences between guests in one metal were off by 0.41 eV, or 148% of their measured size. Differences between metals' self-diffusion were off by 0.50 eV, or 54% of their measured size. Most guests' measurements are of the triple product, which includes segregation, and were compared with the route's top over the guest in the perfect crystal. The median of three of our higher-energy boundaries stood for a polycrystal. Each was taken in its easiest direction, though a real polycrystal needs the harder ones too.", "clean_boundary": {"method": "r²SCAN", "crystal": "bcc", "sigma": 11, "disorientation_deg": 50.48, "energy_J_m2": 2.032, "excess_volume_A": 0.28, "work_of_separation_J_m2": 4.6, "roomiest_hole_radius_A": 2.22, "roomiest_hole_radius_in_the_bulk_A": 1.76, "repeat_in_coincidence_cells": 1, "found_by": "A search of 5,109 trials on interatomic potentials, ranked by the learned PET-MAD, varied the grains' slide, the boundary's number of atoms and its repeat, at the crystal's composition. r²SCAN relaxed the lowest candidates, and this is the lowest of those that ended soundly, or the simplest that ties with it."}, "doubts": ["Some of these results are doubtful; see the notes after them."], "in_the_perfect_crystal": [{"defect": "S on a site", "searched": {"PET-MAD": {"starts": 5, "forms": 1}, "r²SCAN": {"forms": 1}}, "forms": [{"form": "A", "S": {"neighbours_A": {"Mo": [2.55, 2.57, 2.59, 2.61, 2.82, 2.85, 2.87, 2.9, 2.97, 3.16, 3.17]}, "next_atom_beyond_those_A": 3.2, "Voronoi_volume_A3": 15.5, "from_the_nearest_Mo_site_A": 0.23, "Bader_charge_e": -1.05}, "over_the_lowest_form_eV": {"r²SCAN": 0.0}}], "lowest_form_over_the_lowest_state_of_S_here_eV": {"r²SCAN": 0.0, "PBEsol": 0.0, "RPBE": 0.0}}, {"defect": "S in place of Mo, with one Mo vacancy", "not_calculated": "The learned potential put this defect's forms, and any routes that it found, over 1 eV above another's."}, {"defect": "S as an interstitial, or on a site beside an interstitial Mo atom", "searched": {"PET-MAD": {"starts": 35, "forms": 1, "paths": 18}, "r²SCAN": {"forms": 1, "paths": 1}}, "forms": [{"form": "A", "S": {"neighbours_A": {"Mo": [2.14, 2.14, 2.3, 2.3, 2.3, 2.3]}, "next_atom_beyond_those_A": 3.56, "Voronoi_volume_A3": 11.3, "from_the_nearest_Mo_site_A": 1.57, "Bader_charge_e": -1.26}, "over_the_lowest_form_eV": {"r²SCAN": 0.0}}], "lowest_form_over_the_lowest_state_of_S_here_eV": {"r²SCAN": 2.59, "PBEsol": 2.84, "RPBE": 2.5}, "main_hops": [{"hop": 1, "between_forms": ["A", "A"], "atoms_that_move_A": [["S", 1.58]], "S_at_the_top": {"neighbours_A": {"Mo": [2.15, 2.15, 2.18, 2.23]}, "next_atom_beyond_those_A": 2.58, "Voronoi_volume_A3": 12.0, "Bader_charge_e": -1.17}, "top_over_its_two_ends_eV": {"r²SCAN": [0.31, 0.31]}, "top_over_the_lowest_form_eV": {"r²SCAN": 0.31}}], "lowest_route_in_any_direction": {"hops_in_a_repeat": 2, "repeat_A": 3.15, "highest_hop": 1, "migration_barrier_eV": {"r²SCAN": 0.31, "PBEsol": 0.27, "RPBE": 0.25}}}], "at_the_boundary": [{"defect": "S on a site", "searched": {"PET-MAD": {"starts": 34, "forms": 18}, "r²SCAN": {"forms": 1}}, "forms": [{"form": "A", "S": {"height_A": 0.19, "neighbours_A": {"Mo": [2.37, 2.4, 2.52, 2.58, 2.58, 2.58, 2.59, 2.85, 2.92]}, "next_atom_beyond_those_A": 3.21, "Voronoi_volume_A3": 13.5, "from_the_nearest_Mo_site_A": 0.27, "Bader_charge_e": -1.23}, "over_the_lowest_form_eV": {"r²SCAN": 0.0}}], "lowest_form_over_the_lowest_state_of_S_here_eV": {"r²SCAN": 0.21, "PBEsol": 0.1, "RPBE": 0.21}}, {"defect": "S in place of Mo, with one Mo vacancy", "searched": {"PET-MAD": {"starts": 292, "forms": 346, "paths": 860}, "r²SCAN": {"forms": 25, "paths": 12, "further_tops_looked_at": 23}}, "forms": [{"form": "A", "S": {"height_A": 0.25, "neighbours_A": {"Mo": [2.41, 2.41, 2.45, 2.47, 2.59, 2.6, 2.65, 2.88]}, "next_atom_beyond_those_A": 3.28, "Voronoi_volume_A3": 14.5, "from_the_nearest_Mo_site_A": 0.4, "Bader_charge_e": -1.22}, "emptiest_Mo_site_before_it_was_emptied": {"height_A": 1.46, "neighbours_A": {"Mo": [2.58, 2.58, 2.67, 2.67, 2.69, 2.69, 2.72, 2.91, 3.02, 3.16, 3.16, 3.27, 3.27]}, "next_atom_beyond_those_A": 3.91, "Voronoi_volume_A3": 15.4}, "nearest_atom_to_that_site_now_A": 2.35, "S_to_that_A": 2.55, "over_the_lowest_form_eV": {"r²SCAN": 0.0}}, {"form": "B", "S": {"height_A": 0.23, "neighbours_A": {"Mo": [2.41, 2.41, 2.45, 2.47, 2.57, 2.59, 2.66, 2.85]}, "next_atom_beyond_those_A": 3.27, "Voronoi_volume_A3": 14.4, "from_the_nearest_Mo_site_A": 0.41, "Bader_charge_e": -1.23}, "emptiest_Mo_site_before_it_was_emptied": {"height_A": 1.46, "neighbours_A": {"Mo": [2.58, 2.58, 2.67, 2.67, 2.69, 2.69, 2.72, 2.91, 3.02, 3.16, 3.16, 3.27, 3.27]}, "next_atom_beyond_those_A": 3.91, "Voronoi_volume_A3": 15.4}, "nearest_atom_to_that_site_now_A": 2.34, "S_to_that_A": 2.57, "over_the_lowest_form_eV": {"r²SCAN": 0.02}}, {"form": "C", "S": {"height_A": 0.14, "neighbours_A": {"Mo": [2.39, 2.43, 2.45, 2.47, 2.56, 2.58, 2.7, 2.82]}, "next_atom_beyond_those_A": 3.27, "Voronoi_volume_A3": 14.4, "from_the_nearest_Mo_site_A": 0.4, "Bader_charge_e": -1.23}, "emptiest_Mo_site_before_it_was_emptied": {"height_A": 1.11, "neighbours_A": {"Mo": [2.58, 2.58, 2.67, 2.67, 2.69, 2.69, 2.74, 3.01, 3.16, 3.16, 3.17, 3.25, 3.25]}, "next_atom_beyond_those_A": 3.84, "Voronoi_volume_A3": 15.8}, "nearest_atom_to_that_site_now_A": 2.35, "S_to_that_A": 2.6, "over_the_lowest_form_eV": {"r²SCAN": 0.05}}, {"form": "D", "S": {"height_A": 1.28, "neighbours_A": {"Mo": [2.39, 2.41, 2.41, 2.48, 2.55, 2.81]}, "next_atom_beyond_those_A": 3.4, "Voronoi_volume_A3": 16.3, "from_the_nearest_Mo_site_A": 0.83, "Bader_charge_e": -1.11}, "emptiest_Mo_site_before_it_was_emptied": {"height_A": 0.16, "neighbours_A": {"Mo": [2.47, 2.52, 2.69, 2.69, 2.69, 2.69, 2.78, 2.97, 2.98, 2.98, 2.98]}, "next_atom_beyond_those_A": 4.09, "Voronoi_volume_A3": 15.1}, "nearest_atom_to_that_site_now_A": 2.02, "S_to_that_A": 2.02, "over_the_lowest_form_eV": {"r²SCAN": 0.27}}, {"form": "E", "S": {"height_A": 0.17, "neighbours_A": {"Mo": [2.29, 2.39, 2.42, 2.42, 2.55, 2.55, 2.82, 2.83, 2.99, 3.02]}, "next_atom_beyond_those_A": 3.98, "Voronoi_volume_A3": 13.1, "from_the_nearest_Mo_site_A": 0.06, "Bader_charge_e": -1.25}, "emptiest_Mo_site_before_it_was_emptied": {"height_A": 2.75, "neighbours_A": {"Mo": [2.66, 2.67, 2.67, 2.7, 2.71, 2.71, 2.84, 2.87, 2.97, 3.09, 3.18, 3.18, 3.19, 3.19]}, "next_atom_beyond_those_A": 4.39, "Voronoi_volume_A3": 15.5}, "nearest_atom_to_that_site_now_A": 1.76, "S_to_that_A": 3.0, "host_atoms_well_off_their_sites": 2, "over_the_lowest_form_eV": {"r²SCAN": 1.24}}, {"form": "F", "S": {"height_A": 1.35, "neighbours_A": {"Mo": [2.38, 2.56, 2.65, 2.65, 2.69, 2.69]}, "next_atom_beyond_those_A": 3.25, "Voronoi_volume_A3": 18.0, "from_the_nearest_Mo_site_A": 0.5, "Bader_charge_e": -1.06}, "emptiest_Mo_site_before_it_was_emptied": {"height_A": 1.46, "neighbours_A": {"Mo": [2.58, 2.58, 2.67, 2.67, 2.69, 2.69, 2.72, 2.91, 3.02, 3.16, 3.16, 3.27, 3.27]}, "next_atom_beyond_those_A": 3.91, "Voronoi_volume_A3": 15.4}, "nearest_atom_to_that_site_now_A": 2.34, "S_to_that_A": 3.1, "over_the_lowest_form_eV": {"r²SCAN": 1.59}}, {"form": "G", "S": {"height_A": 1.32, "neighbours_A": {"Mo": [2.52, 2.52, 2.65, 2.66, 2.74, 2.77, 2.77, 2.87, 2.87]}, "next_atom_beyond_those_A": 3.44, "Voronoi_volume_A3": 16.4, "from_the_nearest_Mo_site_A": 1.28, "Bader_charge_e": -1.08}, "emptiest_Mo_site_before_it_was_emptied": {"height_A": 1.26, "neighbours_A": {"Mo": [2.68, 2.72, 2.72, 2.74, 2.77, 2.77, 2.83, 2.93, 3.2, 3.2, 3.23, 3.35, 3.35]}, "next_atom_beyond_those_A": 3.91, "Voronoi_volume_A3": 17.1}, "nearest_atom_to_that_site_now_A": 1.67, "S_to_that_A": 2.99, "host_atoms_well_off_their_sites": 1, "over_the_lowest_form_eV": {"r²SCAN": 2.29}}], "lowest_form_over_the_lowest_state_of_S_here_eV": {"r²SCAN": 1.32, "PBEsol": 1.34, "RPBE": 1.26}, "main_hops": [{"hop": 1, "between_forms": ["D", "B"], "atoms_that_move_A": [["S", 1.99]], "S_at_the_top": {"height_A": 0.92, "neighbours_A": {"Mo": [2.29, 2.33, 2.39, 2.61, 2.91, 2.94, 2.95]}, "next_atom_beyond_those_A": 3.3, "Voronoi_volume_A3": 16.5, "Bader_charge_e": -1.09}, "top_over_its_two_ends_eV": {"r²SCAN": [0.22, 0.47]}, "top_over_the_lowest_form_eV": {"r²SCAN": 0.49}}, {"hop": 2, "between_forms": ["D", "one that isn't listed"], "atoms_that_move_A": [["Mo", 2.22]], "Mo_at_the_top": {"height_A": 0.11, "neighbours_A": {"S": [2.32], "Mo": [2.55, 2.61, 2.63]}, "next_atom_beyond_those_A": 2.95, "Voronoi_volume_A3": 18.2, "Bader_charge_e": 0.2}, "top_over_the_lowest_form_eV": {"r²SCAN": 1.21}}, {"hop": 3, "between_forms": ["E", "B"], "atoms_that_move_A": [["Mo", 1.69], ["Mo", 0.91]], "Mo_at_the_top": {"height_A": 2.08, "neighbours_A": {"S": [2.38], "Mo": [2.61, 2.62, 2.68, 2.75, 2.81]}, "next_atom_beyond_those_A": 3.11, "Voronoi_volume_A3": 18.0, "Bader_charge_e": 0.2}, "top_over_its_two_ends_eV": {"r²SCAN": [0.02, 1.24]}, "top_over_the_lowest_form_eV": {"r²SCAN": 1.26}}, {"hop": 4, "between_forms": ["G", "F"], "atoms_that_move_A": [["S", 1.83], ["Mo", 1.59]], "S_at_the_top": {"height_A": 1.77, "neighbours_A": {"Mo": [2.37, 2.41, 2.48, 2.48, 2.54]}, "next_atom_beyond_those_A": 3.09, "Voronoi_volume_A3": 16.6, "Bader_charge_e": -1.07}, "top_over_its_two_ends_eV": {"r²SCAN": [0.44, 1.15]}, "top_over_the_lowest_form_eV": {"r²SCAN": 2.73}}], "lowest_route_along_[1-10]": {"hops_in_a_repeat": 6, "repeat_A": {"[1-10]": 4.46, "[33-2]": 0.0}, "highest_hop": 3, "migration_barrier_eV": {"r²SCAN": 1.26, "PBEsol": 1.19, "RPBE": 1.09}}, "lowest_route_along_[33-2]": {"hops_in_a_repeat": 14, "repeat_A": {"[1-10]": 2.23, "[33-2]": 7.39}, "highest_hop": 4, "migration_barrier_eV": {"r²SCAN": 2.73, "PBEsol": 2.62, "RPBE": 2.4}}}, {"defect": "S as an interstitial, or on a site beside an interstitial Mo atom", "searched": {"PET-MAD": {"starts": 239, "forms": 81, "paths": 569}, "r²SCAN": {"forms": 17, "paths": 7, "further_tops_looked_at": 47}}, "forms": [{"form": "A", "S": {"height_A": 0.18, "neighbours_A": {"Mo": [2.35, 2.36, 2.38, 2.38, 2.38, 2.42, 2.43]}, "next_atom_beyond_those_A": 3.41, "Voronoi_volume_A3": 12.3, "from_the_nearest_Mo_site_A": 2.16, "Bader_charge_e": -1.29}, "over_the_lowest_form_eV": {"r²SCAN": 0.0}}, {"form": "B", "S": {"height_A": 0.18, "neighbours_A": {"Mo": [2.32, 2.4, 2.41, 2.45, 2.5, 2.52]}, "next_atom_beyond_those_A": 2.9, "Voronoi_volume_A3": 14.2, "from_the_nearest_Mo_site_A": 1.56, "Bader_charge_e": -1.18}, "host_atoms_well_off_their_sites": 1, "over_the_lowest_form_eV": {"r²SCAN": 0.01}}, {"form": "C", "S": {"height_A": 1.2, "neighbours_A": {"Mo": [2.23, 2.3, 2.34, 2.34, 2.47]}, "next_atom_beyond_those_A": 3.06, "Voronoi_volume_A3": 14.5, "from_the_nearest_Mo_site_A": 1.21, "Bader_charge_e": -1.12}, "host_atoms_well_off_their_sites": 1, "over_the_lowest_form_eV": {"r²SCAN": 0.83}}, {"form": "D", "S": {"height_A": 1.6, "neighbours_A": {"Mo": [2.24, 2.28, 2.38, 2.49, 2.53, 2.55]}, "next_atom_beyond_those_A": 3.02, "Voronoi_volume_A3": 13.7, "from_the_nearest_Mo_site_A": 1.2, "Bader_charge_e": -1.18}, "host_atoms_well_off_their_sites": 1, "over_the_lowest_form_eV": {"r²SCAN": 0.91}}, {"form": "E", "S": {"height_A": 0.19, "neighbours_A": {"Mo": [2.44, 2.5, 2.53, 2.54, 2.55, 2.56, 2.67, 2.69, 2.9, 2.93, 3.08]}, "next_atom_beyond_those_A": 4.13, "Voronoi_volume_A3": 13.3, "from_the_nearest_Mo_site_A": 0.24, "Bader_charge_e": -1.24}, "Mo_atom_farthest_off_a_site": {"height_A": 0.18, "neighbours_A": {"Mo": [2.43, 2.56, 2.57, 2.69, 2.71, 2.95], "S": [2.44]}, "next_atom_beyond_those_A": 3.18, "Voronoi_volume_A3": 15.8, "from_the_nearest_Mo_site_A": 1.25}, "S_to_that_A": 2.44, "host_atoms_well_off_their_sites": 2, "over_the_lowest_form_eV": {"r²SCAN": 1.27}}, {"form": "F", "S": {"height_A": 0.52, "neighbours_A": {"Mo": [2.28, 2.29, 2.33, 2.45, 2.58, 2.68, 2.85]}, "next_atom_beyond_those_A": 2.92, "Voronoi_volume_A3": 13.3, "from_the_nearest_Mo_site_A": 1.14, "Bader_charge_e": -1.18}, "Mo_atom_farthest_off_a_site": {"height_A": 1.11, "neighbours_A": {"S": [2.29], "Mo": [2.46, 2.51, 2.64, 2.65, 2.67, 2.68, 2.9]}, "next_atom_beyond_those_A": 3.11, "Voronoi_volume_A3": 14.5, "from_the_nearest_Mo_site_A": 1.27}, "S_to_that_A": 2.29, "host_atoms_well_off_their_sites": 1, "over_the_lowest_form_eV": {"r²SCAN": 2.24}}], "lowest_form_over_the_lowest_state_of_S_here_eV": {"r²SCAN": 0.0, "PBEsol": 0.0, "RPBE": 0.0}, "main_hops": [{"hop": 1, "between_forms": ["one that isn't listed", "C"], "atoms_that_move_A": [["S", 1.83], ["Mo", 0.86]], "S_at_the_top": {"height_A": 0.92, "neighbours_A": {"Mo": [2.23, 2.27, 2.32, 2.53, 2.53, 2.74, 2.83]}, "next_atom_beyond_those_A": 3.42, "Voronoi_volume_A3": 14.2, "Bader_charge_e": -1.17}, "top_over_the_lowest_form_eV": {"r²SCAN": 0.89}}, {"hop": 2, "between_forms": ["D", "C"], "atoms_that_move_A": [["S", 1.17]], "S_at_the_top": {"height_A": 1.47, "neighbours_A": {"Mo": [2.22, 2.27, 2.35]}, "next_atom_beyond_those_A": 2.72, "Voronoi_volume_A3": 14.0, "Bader_charge_e": -1.15}, "top_over_its_two_ends_eV": {"r²SCAN": [0.02, 0.1]}, "top_over_the_lowest_form_eV": {"r²SCAN": 0.93}}, {"hop": 3, "between_forms": ["E", "F"], "atoms_that_move_A": [["S", 3.13], ["Mo", 2.26], ["Mo", 1.34], ["Mo", 1.16]], "S_at_the_top": {"height_A": 0.11, "neighbours_A": {"Mo": [2.21, 2.27, 2.32, 2.37, 2.54, 2.67]}, "next_atom_beyond_those_A": 3.06, "Voronoi_volume_A3": 13.2, "Bader_charge_e": -1.18}, "top_over_its_two_ends_eV": {"r²SCAN": [2.26, 1.29]}, "top_over_the_lowest_form_eV": {"r²SCAN": 3.53}}], "lowest_route_along_[1-10]": {"hops_in_a_repeat": 4, "repeat_A": {"[1-10]": 4.46, "[33-2]": 0.0}, "highest_hop": 2, "migration_barrier_eV": {"r²SCAN": 0.93, "PBEsol": 0.95, "RPBE": 0.91}}, "lowest_route_along_[33-2]": {"hops_in_a_repeat": 7, "repeat_A": {"[1-10]": 6.68, "[33-2]": 7.39}, "highest_hop": 3, "migration_barrier_eV": {"r²SCAN": 3.53, "PBEsol": 3.53, "RPBE": 3.3}}}], "result": {"in the perfect crystal": {"carried_in_r²SCAN_by": "S as an interstitial, or on a site beside an interstitial Mo atom", "activation_energy_eV": {"r²SCAN": 2.89, "PBEsol": 3.12, "RPBE": 2.75}}, "along [1-10]": {"carried_in_r²SCAN_by": "S as an interstitial, or on a site beside an interstitial Mo atom", "activation_energy_eV": {"r²SCAN": 0.93, "PBEsol": 0.95, "RPBE": 0.91}}, "along [33-2]": {"carried_in_r²SCAN_by": "S as an interstitial, or on a site beside an interstitial Mo atom", "activation_energy_eV": {"r²SCAN": 3.53, "PBEsol": 3.53, "RPBE": 3.3}}, "segregation_energy_eV_negative_if_bound": {"r²SCAN": -2.78, "PBEsol": -2.46, "RPBE": -2.46}, "easiest_top_over_the_lowest_state_in_the_perfect_crystal_eV": {"r²SCAN": -1.85, "PBEsol": -1.52, "RPBE": -1.55}, "easiest_direction_less_the_perfect_crystal_eV": {"r²SCAN": -1.96, "PBEsol": -2.17, "RPBE": -1.84}, "agreement": "The methods agree on the sign. In r²SCAN, PBEsol and RPBE the activation energy is lower along the boundary. They span 0.33 eV, or 15% of the largest.", "with_the_segregation_energy_counted": {"about": "That difference plus the segregation energy is the change in the activation energy of the flux of S, while it's dilute and in equilibrium with the perfect crystal. A strongly bound one soon fills its sites, and then gains less.", "easiest_direction_less_the_perfect_crystal_eV": {"r²SCAN": -4.74, "PBEsol": -4.63, "RPBE": -4.3}, "agreement": "The methods agree on the sign. In r²SCAN, PBEsol and RPBE that flux has a lower activation energy along the boundary. They span 0.44 eV, or 9% of the largest."}, "log10_rates": {"about": "The common logarithm of (kT/h) exp(−E/kT), per second, with that activation energy as E. The prefactor is assumed, and entropies and correlation are left out, so it may be off by a few powers of ten.", "at_100_C": {"easiest direction": {"r²SCAN": 0.3, "PBEsol": 0.1, "RPBE": 0.6, "spread": 0.5}, "perfect crystal": {"r²SCAN": -26.1, "PBEsol": -29.2, "RPBE": -24.3, "spread": 4.9}}, "at_400_C": {"easiest direction": {"r²SCAN": 6.2, "PBEsol": 6.0, "RPBE": 6.3, "spread": 0.3}, "perfect crystal": {"r²SCAN": -8.5, "PBEsol": -10.2, "RPBE": -7.4, "spread": 2.8}}}}, "structures": {"of": "S as an interstitial, or on a site beside an interstitial Mo atom, at the boundary, relaxed in r²SCAN", "cell_A": [[6.6838, 7.3892, 0.0], [-6.6838, 7.3892, 0.0], [0.0, 0.0, 27.1508]], "boundary_at_z_A": 13.58, "symbols": "Mo Mo Mo Mo Mo Mo Mo Mo Mo Mo Mo Mo Mo Mo Mo Mo Mo Mo Mo Mo Mo Mo Mo Mo Mo Mo Mo Mo Mo Mo Mo Mo Mo Mo Mo Mo Mo Mo Mo Mo Mo Mo Mo Mo Mo Mo Mo Mo Mo Mo Mo Mo Mo Mo Mo Mo Mo Mo Mo Mo Mo Mo Mo Mo Mo Mo Mo Mo Mo Mo Mo Mo Mo Mo Mo Mo Mo Mo Mo Mo Mo Mo Mo Mo Mo Mo Mo Mo Mo Mo Mo Mo Mo Mo Mo Mo Mo Mo Mo Mo Mo Mo Mo Mo Mo Mo Mo Mo Mo Mo Mo Mo Mo Mo Mo Mo Mo Mo Mo Mo Mo Mo Mo Mo Mo Mo Mo Mo Mo Mo Mo Mo Mo Mo Mo Mo Mo Mo Mo Mo Mo Mo Mo Mo Mo Mo Mo Mo Mo Mo Mo Mo Mo Mo Mo Mo Mo Mo Mo Mo Mo Mo Mo Mo Mo Mo Mo Mo S", "lowest_form_A": [[-1.11, 7.18, 0.16], [-1.11, 4.39, 0.2], [3.34, 1.75, 0.41], [1.11, 6.43, 1.46], [1.11, 3.72, 1.67], [1.11, 1.04, 25.18], [1.11, 3.63, 25.9], [1.11, 6.36, 26.04], [-3.34, 14.56, 0.16], [-3.34, 11.78, 0.2], [1.11, 9.14, 0.41], [-1.11, 13.82, 1.46], [-1.11, 11.11, 1.67], [-1.11, 8.43, 25.18], [-1.11, 11.02, 25.9], [-1.11, 13.75, 26.04], [1.11, 14.56, 0.16], [1.11, 11.78, 0.2], [5.57, 9.14, 0.41], [3.34, 13.82, 1.46], [3.34, 11.11, 1.67], [3.34, 8.43, 25.18], [3.34, 11.02, 25.9], [3.34, 13.75, 26.04], [1.11, 1.13, 2.28], [-1.11, 5.72, 2.75], [3.34, 3.08, 3.08], [3.34, 0.4, 3.65], [1.11, 5.05, 4.14], [1.11, 2.41, 4.56], [-1.11, 7.09, 5.06], [-1.11, 4.4, 5.54], [3.34, 1.74, 5.98], [1.12, 6.43, 6.46], [1.12, 3.73, 6.95], [1.12, 1.05, 7.43], [-1.11, 5.74, 7.91], [3.35, 3.07, 8.37], [3.35, 0.39, 8.82], [1.12, 5.06, 9.32], [1.12, 2.41, 9.77], [-1.1, 7.08, 10.23], [-1.11, 4.39, 10.83], [3.35, 1.74, 11.17], [1.12, 6.41, 11.52], [1.12, 3.65, 12.21], [1.12, 0.97, 12.45], [3.38, 0.2, 13.74], [3.4, 2.9, 13.76], [-1.26, 5.58, 13.81], [1.12, 0.96, 15.04], [1.12, 3.63, 15.3], [1.12, 6.36, 15.99], [3.35, 1.68, 16.34], [-1.11, 4.34, 16.69], [-1.1, 7.02, 17.27], [1.12, 2.35, 17.74], [1.12, 4.99, 18.19], [3.34, 0.32, 18.68], [3.35, 3.0, 19.15], [-1.11, 5.67, 19.6], [1.12, 0.97, 20.08], [1.12, 3.66, 20.56], [1.11, 6.35, 21.05], [3.34, 1.66, 21.53], [-1.11, 4.32, 21.98], [-1.11, 7.0, 22.44], [1.11, 2.32, 22.95], [1.11, 4.95, 23.39], [3.34, 0.32, 23.84], [3.34, 2.98, 24.48], [-1.11, 5.63, 24.77], [-1.11, 8.52, 2.28], [-3.34, 13.11, 2.74], [1.11, 10.46, 3.08], [1.11, 7.8, 3.65], [-1.12, 12.44, 4.14], [-1.11, 9.8, 4.56], [-3.34, 14.48, 5.06], [-3.34, 11.79, 5.54], [1.11, 9.13, 5.98], [-1.11, 13.82, 6.47], [-1.11, 11.13, 6.95], [-1.11, 8.44, 7.43], [-3.34, 13.13, 7.91], [1.12, 10.47, 8.36], [1.12, 7.79, 8.81], [-1.11, 12.46, 9.34], [-1.11, 9.83, 9.78], [-3.35, 14.47, 10.23], [-3.34, 11.78, 10.83], [1.12, 9.18, 11.15], [-1.14, 13.73, 11.58], [-1.11, 11.16, 12.29], [-1.1, 8.45, 12.44], [1.12, 7.79, 13.75], [1.12, 10.46, 13.78], [-3.2, 12.97, 13.81], [-1.11, 8.4, 15.07], [-1.12, 11.1, 15.25], [-1.13, 13.68, 15.9], [1.12, 9.12, 16.36], [-3.34, 11.72, 16.69], [-3.35, 14.4, 17.27], [-1.11, 9.76, 17.74], [-1.11, 12.39, 18.17], [1.12, 7.72, 18.7], [1.12, 10.4, 19.15], [-3.34, 13.06, 19.6], [-1.11, 8.36, 20.08], [-1.11, 11.05, 20.56], [-1.11, 13.74, 21.04], [1.12, 9.05, 21.54], [-3.34, 11.71, 21.98], [-3.34, 14.38, 22.44], [-1.11, 9.72, 22.95], [-1.12, 12.34, 23.39], [1.11, 7.71, 23.84], [1.11, 10.37, 24.48], [-3.34, 13.02, 24.77], [3.34, 8.52, 2.28], [1.11, 13.11, 2.75], [5.57, 10.46, 3.08], [5.57, 7.79, 3.65], [3.34, 12.44, 4.14], [3.34, 9.8, 4.56], [1.11, 14.48, 5.06], [1.11, 11.8, 5.54], [5.57, 9.13, 5.98], [3.34, 13.82, 6.47], [3.34, 11.13, 6.95], [3.34, 8.44, 7.43], [1.12, 13.13, 7.91], [5.57, 10.46, 8.37], [5.57, 7.78, 8.82], [3.34, 12.46, 9.34], [3.34, 9.83, 9.78], [1.12, 14.46, 10.23], [1.12, 11.82, 10.87], [5.57, 9.13, 11.17], [3.37, 13.73, 11.58], [3.34, 11.16, 12.29], [3.34, 8.45, 12.44], [5.54, 7.59, 13.74], [5.52, 10.29, 13.76], [1.12, 13.05, 14.01], [3.34, 8.4, 15.07], [3.35, 11.09, 15.25], [3.36, 13.68, 15.9], [5.57, 9.07, 16.34], [1.12, 11.75, 16.67], [1.12, 14.4, 17.26], [3.34, 9.76, 17.74], [3.34, 12.39, 18.17], [5.57, 7.71, 18.68], [5.57, 10.38, 19.15], [1.12, 13.06, 19.59], [3.34, 8.36, 20.08], [3.34, 11.05, 20.56], [3.34, 13.74, 21.04], [5.57, 9.05, 21.53], [1.11, 11.71, 21.98], [1.11, 14.38, 22.44], [3.34, 9.72, 22.95], [3.34, 12.34, 23.39], [5.57, 7.7, 23.84], [5.57, 10.37, 24.48], [1.12, 13.02, 24.77], [1.11, 5.44, 13.75]], "top_of_the_easiest_route_A": [[-1.11, 7.18, 0.16], [-1.11, 4.39, 0.2], [3.34, 1.75, 0.41], [1.11, 6.43, 1.46], [1.11, 3.72, 1.67], [1.11, 1.04, 25.18], [1.11, 3.63, 25.9], [1.11, 6.36, 26.04], [-3.34, 14.56, 0.16], [-3.34, 11.78, 0.2], [1.11, 9.14, 0.41], [-1.11, 13.82, 1.46], [-1.11, 11.11, 1.67], [-1.11, 8.43, 25.18], [-1.11, 11.02, 25.9], [-1.11, 13.75, 26.04], [1.11, 14.56, 0.16], [1.11, 11.78, 0.2], [5.57, 9.14, 0.41], [3.34, 13.82, 1.46], [3.34, 11.11, 1.67], [3.34, 8.43, 25.18], [3.34, 11.02, 25.9], [3.34, 13.75, 26.04], [1.11, 1.14, 2.28], [-1.12, 5.73, 2.74], [3.33, 3.08, 3.08], [3.33, 0.42, 3.64], [1.1, 5.06, 4.14], [1.1, 2.42, 4.56], [-1.13, 7.11, 5.05], [-1.13, 4.43, 5.53], [3.32, 1.76, 5.98], [1.1, 6.45, 6.46], [1.1, 3.76, 6.95], [1.09, 1.08, 7.42], [-1.14, 5.78, 7.9], [3.32, 3.11, 8.36], [3.31, 0.43, 8.82], [1.09, 5.11, 9.32], [1.09, 2.47, 9.78], [-1.15, 7.14, 10.19], [-1.15, 4.41, 10.76], [3.31, 1.81, 11.15], [1.11, 6.4, 11.56], [1.11, 3.8, 12.27], [1.08, 1.08, 12.45], [3.28, 0.32, 13.74], [3.32, 3.03, 13.77], [-1.32, 5.88, 12.92], [1.12, 0.96, 15.05], [1.18, 3.65, 15.28], [1.22, 6.3, 15.98], [3.37, 1.67, 16.34], [-1.1, 4.23, 16.89], [-1.09, 7.01, 17.33], [1.15, 2.32, 17.76], [1.17, 4.96, 18.24], [3.37, 0.28, 18.68], [3.38, 2.96, 19.15], [-1.09, 5.64, 19.64], [1.14, 0.93, 20.08], [1.14, 3.63, 20.58], [1.13, 6.32, 21.06], [3.36, 1.63, 21.53], [-1.1, 4.3, 22.0], [-1.1, 6.98, 22.45], [1.13, 2.31, 22.95], [1.12, 4.93, 23.4], [3.35, 0.3, 23.84], [3.35, 2.97, 24.48], [-1.11, 5.62, 24.78], [-1.12, 8.53, 2.27], [-3.35, 13.12, 2.74], [1.1, 10.48, 3.08], [1.1, 7.81, 3.64], [-1.13, 12.45, 4.14], [-1.13, 9.82, 4.56], [-3.36, 14.5, 5.06], [-3.36, 11.82, 5.53], [1.1, 9.15, 5.98], [-1.13, 13.84, 6.47], [-1.13, 11.15, 6.95], [-1.14, 8.48, 7.41], [-3.36, 13.16, 7.91], [1.09, 10.49, 8.36], [1.08, 7.82, 8.82], [-1.14, 12.49, 9.34], [-1.14, 9.87, 9.77], [-3.36, 14.5, 10.23], [-3.36, 11.84, 10.86], [1.08, 9.17, 11.16], [-1.14, 13.78, 11.58], [-1.13, 11.22, 12.3], [-1.15, 8.56, 12.45], [1.12, 7.6, 13.73], [1.12, 10.37, 13.75], [-3.36, 13.05, 13.97], [-1.09, 8.3, 15.05], [-1.1, 11.04, 15.22], [-1.08, 13.64, 15.86], [1.14, 9.07, 16.34], [-3.3, 11.69, 16.68], [-3.28, 14.38, 17.27], [-1.08, 9.72, 17.73], [-1.08, 12.36, 18.15], [1.15, 7.68, 18.7], [1.14, 10.36, 19.15], [-3.31, 13.02, 19.6], [-1.09, 8.34, 20.09], [-1.09, 11.02, 20.56], [-1.09, 13.7, 21.04], [1.13, 9.03, 21.54], [-3.32, 11.69, 21.99], [-3.33, 14.36, 22.44], [-1.1, 9.7, 22.95], [-1.1, 12.32, 23.4], [1.12, 7.7, 23.84], [1.12, 10.36, 24.48], [-3.34, 13.01, 24.78], [3.34, 8.52, 2.28], [1.11, 13.12, 2.74], [5.56, 10.47, 3.08], [5.56, 7.8, 3.65], [3.33, 12.45, 4.14], [3.33, 9.81, 4.56], [1.1, 14.5, 5.06], [1.1, 11.81, 5.53], [5.55, 9.15, 5.99], [3.32, 13.84, 6.46], [3.32, 11.15, 6.95], [3.32, 8.47, 7.42], [1.09, 13.16, 7.91], [5.55, 10.49, 8.36], [5.55, 7.81, 8.83], [3.31, 12.49, 9.31], [3.31, 9.84, 9.78], [1.08, 14.51, 10.22], [1.08, 11.82, 10.86], [5.54, 9.19, 11.18], [3.24, 13.8, 11.56], [3.28, 11.14, 12.24], [3.31, 8.44, 12.47], [5.56, 7.62, 13.73], [5.59, 10.45, 13.78], [1.16, 13.03, 13.93], [3.36, 8.35, 15.06], [3.32, 11.04, 15.21], [3.4, 13.64, 15.87], [5.6, 9.04, 16.35], [1.14, 11.69, 16.65], [1.16, 14.35, 17.23], [3.36, 9.72, 17.75], [3.35, 12.35, 18.19], [5.6, 7.66, 18.68], [5.59, 10.32, 19.2], [1.13, 13.03, 19.59], [3.36, 8.33, 20.09], [3.35, 11.02, 20.58], [3.36, 13.71, 21.05], [5.59, 9.02, 21.53], [1.13, 11.69, 21.98], [1.13, 14.36, 22.44], [3.35, 9.7, 22.95], [3.35, 12.32, 23.4], [5.58, 7.69, 23.84], [5.57, 10.36, 24.48], [1.12, 13.01, 24.78], [-0.79, 5.52, 15.05]]}, "notes_on_the_results": {"doubts": ["For S as an interstitial, or on a site beside an interstitial Mo atom, at the boundary: its highest hop along [33-2] moves 4 atoms at once, by 7.9 Å in all, in a cell only 10.0 Å wide, so its barrier may depend on that width."]}, "run_times": ["search for forms and paths on the learned potential PET-MAD, 26 runs (127 to 169 atoms): 2 to 2,613 s each on 8 vCPUs (AMD EPYC, Intel Xeon).", "search for forms and paths on the learned potential PET-MAD, 2 runs (167 to 169 atoms): 4,882 to 5,325 s each on 16 vCPUs (Intel Xeon).", "force constants on the learned potential PET-MAD, from which DFT's optimiser starts, 22 runs (167 to 169 atoms): 36 to 294 s each on 8 vCPUs (AMD EPYC, Intel Xeon).", "r²SCAN relaxations of forms, paths and saddles in the DFT code, 29 runs (167 to 169 atoms): 19 to 242 s each on one H100.", "r²SCAN single point, with a search for lower electronic states, in the DFT code, 24 runs (128 to 169 atoms): 33 to 60 s each on one H100.", "PBEsol stresses of the perfect crystal, for its lattice, in the DFT code (1 atoms): 5 s on 16 vCPUs (AMD EPYC).", "PBEsol single point, with a search for lower electronic states, in the DFT code, 14 runs (128 to 169 atoms): 22 to 28 s each on one H100.", "RPBE stresses of the perfect crystal, for its lattice, in the DFT code (1 atoms): 4 s on 16 vCPUs (AMD EPYC).", "RPBE single point, with a search for lower electronic states, in the DFT code, 14 runs (128 to 169 atoms): 16 to 31 s each on one H100.", "r²SCAN single point, with a search for lower electronic states, in the DFT code (168 atoms): 50 s on one H200.", "PBEsol single point, with a search for lower electronic states, in the DFT code (168 atoms): 21 s on one H200.", "RPBE single point, with a search for lower electronic states, in the DFT code (168 atoms): 23 s on one H200.", "r²SCAN relaxations of forms, paths and saddles in the DFT code, 3 runs (128 to 129 atoms): 614 to 1,434 s each on 8 vCPUs (AMD EPYC, AMD EPYC 9755).", "r²SCAN single point, with a search for lower electronic states, in the DFT code (128 atoms): 265 s on 16 vCPUs (AMD EPYC).", "PBEsol single point, with a search for lower electronic states, in the DFT code (128 atoms): 143 s on 16 vCPUs (AMD EPYC).", "RPBE single point, with a search for lower electronic states, in the DFT code (128 atoms): 108 s on 16 vCPUs (AMD EPYC)."]}